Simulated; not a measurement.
{"formula": "BaAg8Te6", "space_group": "R-3", "property": "relaxed structure and formation energy", "method": {"name": "r²SCAN+rVV10", "program": "dft"}, "notes": ["A learned potential took the relaxation's first steps, and DFT finished it. No distortion of lower symmetry was looked for, except any that an order of spins or orbitals brings, so the crystal may be unstable against one.", "The values with spin–orbit coupling rest on a further run, with no atom moved. All the others leave it out.", "The hull is built from a list of measured and predicted phases of these elements, in the same method. Most of those were relaxed by a learned potential and then loosely by DFT, which in a few left the potential's cell as it was.", "In our tests the cohesive energies of 22 transition metals missed by 0.4 eV per atom on average, and a compound carries its elements' errors in proportion.", "The states at the Fermi level are averaged over about 0.1 eV.", "A label such as Ag1 counts that element's sites, in the structure's order.", "The formation energy is relative to fcc Ag, bcc Ba and trigonal Te.", "Our list of phases has no other structure of this formula, so none was compared."], "values": {"formation_energy_eV_per_atom": -0.273, "energy_above_hull_meV_per_atom": 84, "cohesive_energy_eV_per_atom": 3.11, "band_gap_eV": 0.0, "states_at_fermi_level_per_eV_per_atom": 0.58, "unenhanced_sommerfeld_coefficient_mJ_per_K2_per_mol_of_atoms": 1.37, "density_g_per_cm3": 6.95, "volume_Å3_per_atom": 28.13, "magnetic_order": "none", "formation_energy_with_spin_orbit_eV_per_atom": -0.273, "band_gap_with_spin_orbit_eV": 0.0, "states_at_fermi_level_with_spin_orbit_per_eV_per_atom": 0.5, "dimensions_of_bonding": 3, "is_polar": false, "nearest_neighbours_Å": {"Ag–Te": 2.75, "Ba–Te": 3.43}, "neighbours": {"Ag1": "3 Te at 2.75 Å and 4 Ag (3 at 2.94 and 1 at 3.04 Å)", "Ag2": "4 Te (2 at 2.83, 1 at 2.86 and 1 at 3.39 Å) and 6 Ag at 2.92 to 3.25 Å", "Ba": "6 Te at 3.43 Å [BaTe₆ octahedron]", "Te": "5 Ag (4 at 2.75 to 2.86 and 1 at 3.39 Å) and 1 Ba at 3.43 Å"}, "shortest_distances_of_other_pairs_Å": {"Ag–Ba": 3.95}, "lowest_mixture_of_other_formulas": [{"formula": "Ag2Te", "space_group": "P2_1/c", "share_of_atoms": 0.733, "formation_energy_eV_per_atom": -0.081, "structure_is_from": "the Materials Project"}, {"formula": "Ba3Ag2Te6", "space_group": "Imm2", "share_of_atoms": 0.244, "formation_energy_eV_per_atom": -1.217, "structure_is_from": "our own calculations"}, {"formula": "Te", "share_of_atoms": 0.022}], "energy_above_that_mixture_meV_per_atom": 84}, "structure": {"cell": {"a": 7.659, "c": 24.923}, "sites": [["Ag", "6c", 0, 0, 0.4391], ["Ag", "18f", 0.0285, 0.258, 0.1394], ["Ba", "3a", 0, 0, 0], ["Te", "18f", 0.0076, 0.2954, 0.252]], "relaxed_in": "r²SCAN+rVV10", "before_relaxation": {"source": "a calculated one from the Alexandria database", "space_group": "R-3", "cell": {"a": 7.772, "c": 25.637}, "sites": [["Ag", "6c", 0, 0, 0.4371], ["Ag", "18f", 0.028, 0.2603, 0.1393], ["Ba", "3a", 0, 0, 0], ["Te", "18f", 0.0055, 0.2961, 0.2503]]}}, "notes_on_the_results": {"notes": ["Through its 3 Te, Ag1 shares edges with 3 Ag, and corners with 6 Ag (Ag–Te–Ag 79 to 128°) and 3 Ba. Through its 4 Te, Ag2 shares edges with 4 Ag and 1 Ba, and corners with 8 Ag (Ag–Te–Ag 70 to 128°) and 2 Ba. Through its 6 Te, Ba shares edges with 6 Ag, and corners with 18 Ag.", "No lower state came from starting with parallel spins.", "Its Fermi level lies about 0.6 eV below a gap of about 1.0 eV, with 2 holes between them for every 15 atoms."], "on_the_method": {"known_error": "On compounds with a large volume per atom in our tests, it missed measured formation enthalpies by 0.06 eV per atom and volumes by 1.7% on average. Its competing phases and elements may have used any of our builds. Put on one zero, their energies agreed within 0.13 meV per atom in nine of ten, but about one magnetic run in fifty ended in another state."}}, "run_times": {"relaxation_and_ground_state": ["The learned potential PET-MAD, first guess at the structure, which DFT may not use (15 atoms): 12 s on 4 vCPUs (AMD EPYC).", "r²SCAN+rVV10 single point (15 atoms, 25 k-points, spin-polarised): 20 s on 4 vCPUs (Intel Xeon).", "r²SCAN+rVV10 single point, 4 runs (15 atoms): from 8 s (98 k-points, light settings) to 17 s (245 k-points) on 16 vCPUs, summing to 47 s.", "r²SCAN+rVV10 relaxation (15 atoms, 100 k-points, 6 steps): 16 s on 16 vCPUs (AMD EPYC).", "r²SCAN+rVV10 single point with band energies (15 atoms, 100 k-points, bands at 112 k-points): 26 s on 16 vCPUs (Intel Xeon).", "r²SCAN+rVV10 single point with density of states (15 atoms, 4×4×4 k-mesh, 8×8×8 k-mesh for the density of states): 22 s on 16 vCPUs (AMD EPYC).", "r²SCAN+rVV10+SOC single point with density of states (15 atoms, 4×4×4 k-mesh, 8×8×8 k-mesh for the density of states): 45 s on 16 vCPUs (AMD EPYC).", "Together these used 44 vCPU-minutes."]}}